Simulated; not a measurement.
{"formula": "Cs4MnSe4", "space_group": "Ccce", "property": "lattice thermal conductivity", "of": {"temperature_K": 600}, "method": {"name": "the phonons' Boltzmann equation by relaxation times, with three-phonon and isotope scattering but none by electrons or spins, and wave-like tunnelling between branches, on forces from r²SCAN+rVV10", "program": "The DFT code and phono3py 4.13, with our own scripts for the force constants", "known_error": "In our tests near 300 K, some in PBEsol, crystals that were too anharmonic for this method or had imaginary modes came out at 0.3 to 4 times the measured value."}, "notes": ["The crystal is taken as perfectly ordered, and any mixing of its elements on one kind of site, as in a solid solution, would usually lower the conductivity, and greatly if their masses differ widely.", "The forces are those of the ferromagnetic state that was calculated, at 0 K. Heat that the spins carry is left out, and so is their scattering of phonons. That scattering would lower the lattice's part, above all where the spins are disordered. In r²SCAN+rVV10 the crystal has no gap, or one of under 0.1 eV. Heat that electrons carry, which is most of a good metal's, is left out, and so is their scattering of phonons. In our test, InAs, InSb and black phosphorus, whose calculated gaps are under 0.1 eV, came within 13% of their measured conductivities. Cu, TiC and θ-TaN came within 15% of the lattice's part in published calculations that have that scattering, but W was 4 times as high. Al was about 2 to 3.5 times as high as published even without it. TiN, HfN, TaC and NbC, which were checked for their high values, were 4 to 9 times as high as published lattice parts.", "The supercells' electrons are smeared by 0.2 eV, which weakens any anomaly that comes from the Fermi surface.", "Wavevectors q are in the reciprocal axes of the conventional cell.", "The remaining notes are on the crystal's structure and ground state.", "r²SCAN+rVV10 can give a metal moments that are too large, or that the real one lacks, and can choose the wrong order."], "caution": "Some of these results are doubtful; see the notes after them.", "values": {"conductivity_W_per_m_K": null}, "structure": {"origin_choice": 2, "cell": {"a": 13.832, "b": 14.134, "c": 7.28}, "sites": [["Cs", "16i", 0.1416, 0.1134, 0.5982], ["Mn", "4a", 0, 0.25, 0.25], ["Se", "16i", 0.0966, 0.1432, 0.0858]], "relaxed_in": "r²SCAN+rVV10", "starting_structure": "a calculated one from the Alexandria database"}, "ground_state": {"method": "r²SCAN+rVV10", "program": "dft", "energy_above_hull_meV_per_atom": 89, "magnetic_order": "ferromagnetic", "kind_of_order_is_decided_in_this_method": false}, "notes_on_the_results": {"notes": ["The conductivity isn't settled, since the fitted force constants give imaginary phonons, among them a long sound wave of 1i cm⁻¹ at q = (1/6, 0, 0) (in the Brillouin zone of Ccce), moving the atoms mostly along b, with 59% of its kinetic energy on Cs and 35% on Se, which may be the fit's error or a real instability.", "With the imaginary modes simply left out, phono3py gives 0.27 W/(m K) at 600 K, as a mean over directions, with principal values from 0.26 to 0.28. That is by relaxation times and tunnelling, and without four-phonon scattering. It may be far off, and counts as no value. In our test in DFT, five real crystals with modes of up to 110i cm⁻¹ came out at 0.3 to 1.9 times their measured conductivities.", "In its harmonic spectrum, by frozen waves, a mode at Γ or on the zone's boundary is too soft, beside the calculation's noise, to be sure of its frequency or that it's real.", "The remaining notes are on the crystal's structure and ground state.", "The crystal's relaxation began in space group P4_2/nmc with 18 atoms in the primitive cell, and didn't keep that symmetry.", "The magnetic order is undecided, since the lowest states are too close to rank with confidence.", "The ground state's bands, in r²SCAN+rVV10, touch or overlap only slightly, and that functional can close a real gap."]}, "run_times": {"this_property": ["Drawing of randomly displaced supercells: 2 s on 4 vCPUs (AMD EPYC).", "r²SCAN+rVV10 single point, 10 runs (180 atoms, spin-polarised): from 5.9 min (2×2×2 k-mesh) to 17 min (12 k-points) on 32 vCPUs (Intel Xeon), summing to 93 min.", "r²SCAN+rVV10 single point, 34 runs (spin-polarised): from 1.9 min (108 atoms, 2×2×2 k-mesh) to 16 min (180 atoms, 4 k-points) on 16 vCPUs, summing to 4.0 h.", "phono3py, harmonic phonons, after a fit of force constants to given forces (18 atoms, 350 q-points): 53 s on 16 vCPUs (Intel Xeon).", "phono3py, phonon Boltzmann transport by relaxation times with three-phonon scattering, after a fit of force constants to given forces (18 atoms, 350 q-points): 1.8 min on 16 vCPUs (Intel Xeon).", "Together these used 114 vCPU-hours."]}}